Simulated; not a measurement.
{"formula": "ScAg2", "space_group": "I4/mmm", "property": "relaxed structure and ground state", "method": {"name": "vdW-DF3-opt2", "program": "VASP 6.6.1", "in_general": "The crystal is relaxed with density functional theory in VASP, a plane-wave PAW code, using vdW-DF3-opt2, a nonlocal van der Waals functional, with spin. DFT starts from a learned potential's guess (PET-MAD or PET-OMat) where that lies near the starting structure, and from the starting structure too where the guess goes far. A few collinear magnetic orders are tried wherever a moment survives, and the relaxation keeps the starting symmetry unless such an order lowers it. All this is at 0 K, for perfectly ordered crystals, without zero-point energy, spin–orbit coupling or a Hubbard U. VASP gives the energies, forces and stresses, and our own optimiser moves the atoms and the cell, with the stress corrected for the finite cutoff."}, "values": {"volume_Å3_per_atom": 18.38, "density_g_per_cm3": 7.85, "formation_energy_eV_per_atom": -0.343, "band_gap_eV": 0.0, "magnetic_order": "none"}, "structure": {"cell": {"a": 3.528, "c": 8.86}, "sites": [["Sc", "2a", 0, 0, 0], ["Ag", "4e", 0, 0, 0.3338]], "relaxed_in": "vdW-DF3-opt2", "starting_structure": "a calculated one from the Materials Project", "before_relaxation": {"space_group": "I4/mmm", "cell": {"a": 3.538, "c": 8.926}, "sites": [["Sc", "2a", 0, 0, 0], ["Ag", "4e", 0, 0, 0.3334]]}}, "notes_on_the_results": {"notes": ["Relaxed ScAg₂: space group I4/mmm, 3 atoms in the primitive cell, 18.38 Å³ per atom, 7.85 g/cm³", "Neighbours: Sc has 10 Ag (8 at 2.90 and 2 at 2.96 Å) and 4 Sc at 3.53 Å. Ag has 5 Sc (4 at 2.90 and 1 at 2.96 Å) and 5 Ag (4 at 2.90 and 1 at 2.95 Å).", "Formation energy: −0.343 eV per atom, from hcp Sc (space group P6_3/mmc) and fcc Ag (space group Fm-3m).", "Magnetism: no moments. No lower state came from starting with parallel spins.", "Band gap (vdW-DF3-opt2): none, so it is a metal. The density of states at the Fermi level, averaged over about 0.1 eV, is 0.40 per eV per atom."]}, "run_times": {"this_calculation": ["VASP, vdW-DF3-opt2 single point, 3 runs (3 atoms, light settings): from 25 s (75 k-points, spin-polarised) to 37 s (512 k-points, spin-polarised) on 16 vCPUs (Intel Xeon), summing to 87 s.", "The learned potential PET-OMat, finite-difference Hessian to precondition DFT's relaxation, 2 runs (3 atoms): 9 to 10 s each on 4 vCPUs (Intel Xeon).", "VASP, vdW-DF3-opt2 relaxation, 2 runs (3 atoms, 3 steps): 73 s (400 k-points) and 2.5 min (1,944 k-points) on 16 vCPUs.", "VASP, vdW-DF3-opt2 single point with band energies (3 atoms, 864 k-points, bands at 184 k-points): 61 s on 16 vCPUs (Intel Xeon).", "Together these used 1.7 vCPU-hours."]}}